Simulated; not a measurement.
{"material": "amorphous Nb₀.₈Ta₀.₂O₂.₅ on GaN", "family": "amorphous insulators on GaN and silicon carbide", "design": {"channel": "GaN", "host": "Nb", "guest": "Ta", "share": 0.2, "nitrogen": 0}, "what": "one cell of amorphous Nb₀.₈Ta₀.₂O₂.₅", "formula": "Nb24Ta6O75", "method": "Quenched from the melt with the learned potential PET-MAD, which also gave the vibrations, and relaxed with its cell in r²SCAN (our DFT code). The gap with vibrations is from one snapshot, so its difference from the gap at rest is noisy. A gap is at Γ. It passes over one filled level for every 20 anions, and up to as many empty ones that are spread over fewer than ten atoms. Our DFT code is version 0.2.0, and VASP is version 6.6.1, in our patched build r10. PET-MAD gives forces in two ways, as the gradient of its energy and by a quicker direct prediction, which needn't agree with it. This cell was quenched with the gradient, and the glasses in the method's own check against measurements with the direct forces. The optical permittivity is from r²SCAN in VASP.", "check_against_measurements": {"summary": "Barriers for holes were compared with 18 photoemission values from three groups, mostly of simple oxides on GaN. A change of insulator within one group's values was 0.63 eV off, against 1.03 eV for predicting no change, but among the metal oxides alone it was hardly better than predicting no change. Barriers for electrons failed the same check (1.6 eV off, no better than no change), and oxynitrides, the interface's own dipole and the other properties are unchecked.", "properties": {"barrier for holes": {"bar": "missed, with an error in a change of 0.63 eV, where 0.5 was allowed and predicting no change gives 1.03", "least_change_taken_as_resolved": "0.65 eV"}}, "failed": {"barrier for electrons": "an error in a change of 1.63 eV, against a bar of 0.50 and 1.60 for predicting no change"}}, "known_limit": "Against 12 measured cases on GaN and SiC, ten of this method's conduction edges were within about 0.8 eV, as often high as low. MgO's was about 3 eV too low, and that of an oxide of Al and Ti 1.5 eV too high. So a change in the barrier for electrons between insulators was no better than predicting none.", "caveats": ["By our own rule, a cell is partly crystallised if its cations' strongest Bragg peak is over half a perfect crystal's. Glassy ones have 0.15 to 0.4 of it, and some lie between.", "The hybrid's gaps of these glasses can miss those of real films by about 2 eV either way. Silica's is 9.9 eV against a measured 8.9 (Afanas'ev and Stesmans, 2000), and MgO's barriers on GaN are 2.3 eV for holes and 0.1 for electrons, against a measured 1.2 and 2.8 (Supardan and colleagues, 2019)."], "quench_ps": 13.8, "partly_crystallised": false, "density_g_cm3": 4.375, "optical_permittivity_zz": 4.192, "gap_ev": {"r2scan": 3.5, "hse06": 4.513, "dielectric_dependent_pbe0": 5.171, "dielectric_dependent_pbe0_with_vibrations": 4.905}, "cations": {"Nb": {"anions_around": 5.167, "median_bond_angstrom": 1.924}, "Ta": {"anions_around": 5.5, "median_bond_angstrom": 1.943}}, "largest_force_left_ev_angstrom": 0.044, "structure_from_learned_potential": {"lattice_angstrom": [[11.975, 0.0, 0.0], [0.0, 11.975, 0.0], [0.0, 0.0, 11.975]], "sites_fractional": [["O", 0.6404, 0.4569, 0.615], ["O", 0.7552, 0.0609, 0.0364], ["O", 0.7239, 0.9135, 0.8283], ["O", 0.05, 0.7357, 0.412], ["O", 0.3526, 0.8305, 0.9027], ["O", 0.3939, 0.5492, 0.9333], ["O", 0.6559, 0.987, 0.4511], ["O", 0.0029, 0.2904, 0.3629], ["Nb", 0.8742, 0.2548, 0.2893], ["O", 0.1144, 0.0667, 0.5818], ["Nb", 0.6414, 0.5746, 0.8817], ["O", 0.2887, 0.196, 0.6516], ["O", 0.4119, 0.3939, 0.1026], ["Ta", 0.3921, 0.4177, 0.8434], ["O", 0.9749, 0.5109, 0.3475], ["O", 0.0925, 0.2675, 0.7776], ["Nb", 0.8063, 0.5, 0.6494], ["O", 0.4471, 0.0461, 0.8315], ["O", 0.7331, 0.6002, 0.7531], ["O", 0.937, 0.593, 0.6418], ["Nb", 0.7159, 0.4537, 0.1012], ["Nb", 0.3302, 0.8556, 0.3564], ["Nb", 0.5076, 0.6099, 0.3913], ["O", 0.8218, 0.4695, 0.4944], ["O", 0.5849, 0.5396, 0.0464], ["O", 0.121, 0.5517, 0.5126], ["Nb", 0.0362, 0.7796, 0.2603], ["O", 0.2366, 0.3974, 0.8739], ["O", 0.9271, 0.8237, 0.8301], ["O", 0.5423, 0.28, 0.477], ["Nb", 0.0411, 0.91, 0.8956], ["O", 0.7827, 0.8012, 0.0463], ["O", 0.3905, 0.4411, 0.6895], ["O", 0.7151, 0.8492, 0.614], ["O", 0.3212, 0.9984, 0.031], ["O", 0.9861, 0.6743, 0.1743], ["Nb", 0.3665, 0.1314, 0.9619], ["O", 0.3663, 0.9083, 0.2135], ["O", 0.7675, 0.5164, 0.9614], ["Nb", 0.5709, 0.8801, 0.5446], ["O", 0.2677, 0.2338, 0.0547], ["O", 0.0003, 0.2437, 0.9723], ["O", 0.6536, 0.5508, 0.3831], ["O", 0.1836, 0.822, 0.2129], ["Nb", 0.0465, 0.6853, 0.5613], ["Nb", 0.4929, 0.2538, 0.1993], ["Nb", 0.6305, 0.1408, 0.4497], ["O", 0.2018, 0.4181, 0.311], ["O", 0.764, 0.5859, 0.1861], ["O", 0.2719, 0.5367, 0.1442], ["Ta", 0.4897, 0.858, 0.8513], ["O", 0.5585, 0.9187, 0.9863], ["Nb", 0.7142, 0.9247, 0.9792], ["Ta", 0.813, 0.5392, 0.3489], ["O", 0.6621, 0.8107, 0.2463], ["O", 0.1187, 0.9443, 0.7676], ["O", 0.5611, 0.7362, 0.4851], ["O", 0.2105, 0.9028, 0.4517], ["O", 0.5047, 0.864, 0.6911], ["O", 0.379, 0.7246, 0.0858], ["O", 0.141, 0.3333, 0.5345], ["O", 0.7796, 0.3132, 0.0383], ["Nb", 0.8428, 0.8819, 0.6976], ["Nb", 0.4242, 0.1221, 0.6874], ["O", 0.9455, 0.8167, 0.6007], ["O", 0.9647, 0.0251, 0.9542], ["O", 0.8702, 0.0306, 0.6856], ["O", 0.5636, 0.1552, 0.3046], ["O", 0.7152, 0.186, 0.5959], ["O", 0.4468, 0.4961, 0.4761], ["Nb", 0.4156, 0.57, 0.0929], ["O", 0.9617, 0.2181, 0.6022], ["O", 0.5624, 0.456, 0.8334], ["O", 0.3663, 0.7081, 0.3752], ["O", 0.7728, 0.185, 0.3846], ["O", 0.834, 0.6915, 0.3569], ["O", 0.4821, 0.161, 0.0783], ["O", 0.2287, 0.1432, 0.8828], ["Ta", 0.1268, 0.2184, 0.6362], ["O", 0.6097, 0.3612, 0.1784], ["O", 0.9088, 0.871, 0.2409], ["Nb", 0.7898, 0.7592, 0.2064], ["O", 0.1315, 0.3751, 0.074], ["Ta", 0.1522, 0.2776, 0.9372], ["O", 0.8129, 0.1822, 0.8447], ["O", 0.8129, 0.3962, 0.2474], ["O", 0.4229, 0.2704, 0.8876], ["O", 0.8361, 0.3678, 0.7163], ["O", 0.486, 0.5819, 0.2398], ["Nb", 0.26, 0.376, 0.1617], ["Nb", 0.8593, 0.1852, 0.9967], ["Ta", 0.2866, 0.8522, 0.0794], ["Nb", 0.836, 0.1977, 0.686], ["O", 0.1597, 0.7624, 0.6307], ["Nb", 0.0919, 0.4293, 0.4135], ["O", 0.3523, 0.2699, 0.2604], ["O", 0.5177, 0.0671, 0.5757], ["O", 0.5039, 0.2551, 0.6865], ["O", 0.5656, 0.7188, 0.8739], ["O", 0.1424, 0.8465, 0.0015], ["Nb", 0.1856, 0.9308, 0.6121], ["O", 0.443, 0.9125, 0.4412], ["Nb", 0.5108, 0.3884, 0.5857], ["O", 0.9026, 0.1708, 0.1679], ["O", 0.3201, 0.978, 0.6503]]}, "structure_after_r2scan": {"lattice_angstrom": [[12.127, 0.186, 0.026], [0.186, 11.771, -0.019], [0.026, -0.019, 12.009]], "sites_fractional": [["O", 0.6392, 0.4542, 0.6168], ["O", 0.7591, 0.06, 0.0325], ["O", 0.7286, 0.9133, 0.8322], ["O", 0.047, 0.7336, 0.4149], ["O", 0.3517, 0.829, 0.9038], ["O", 0.4003, 0.5579, 0.9326], ["O", 0.6562, 0.98, 0.4482], ["O", 0.9984, 0.2833, 0.3594], ["Nb", 0.8741, 0.2476, 0.2841], ["O", 0.1154, 0.0625, 0.5934], ["Nb", 0.6411, 0.5734, 0.8827], ["O", 0.2891, 0.192, 0.6474], ["O", 0.4115, 0.396, 0.0967], ["Ta", 0.3983, 0.4225, 0.8461], ["O", 0.9673, 0.5068, 0.3455], ["O", 0.1016, 0.2908, 0.7711], ["Nb", 0.8046, 0.5013, 0.6492], ["O", 0.442, 0.0449, 0.831], ["O", 0.728, 0.6022, 0.7527], ["O", 0.9348, 0.5874, 0.6442], ["Nb", 0.7168, 0.4515, 0.1024], ["Nb", 0.329, 0.8619, 0.3593], ["Nb", 0.503, 0.6072, 0.3934], ["O", 0.8171, 0.4713, 0.4943], ["O", 0.5854, 0.542, 0.0485], ["O", 0.1123, 0.5399, 0.5123], ["Nb", 0.0399, 0.7783, 0.2624], ["O", 0.2446, 0.4086, 0.8773], ["O", 0.9326, 0.8225, 0.8318], ["O", 0.5438, 0.2755, 0.483], ["Nb", 0.0438, 0.9055, 0.8988], ["O", 0.7883, 0.7993, 0.0445], ["O", 0.3938, 0.4479, 0.6935], ["O", 0.7142, 0.8494, 0.6172], ["O", 0.3109, 0.0016, 0.028], ["O", 0.9946, 0.6687, 0.1797], ["Nb", 0.3642, 0.1359, 0.9626], ["O", 0.3565, 0.9211, 0.2165], ["O", 0.766, 0.5176, 0.9627], ["Nb", 0.571, 0.8789, 0.5474], ["O", 0.2639, 0.2415, 0.0531], ["O", 0.0019, 0.2506, 0.9612], ["O", 0.6496, 0.549, 0.3795], ["O", 0.1854, 0.8207, 0.2178], ["Nb", 0.0438, 0.6802, 0.5629], ["Nb", 0.491, 0.2559, 0.1972], ["Nb", 0.6348, 0.1372, 0.4462], ["O", 0.1919, 0.4232, 0.3015], ["O", 0.7661, 0.5881, 0.1847], ["O", 0.272, 0.5463, 0.1373], ["Ta", 0.4857, 0.8611, 0.8543], ["O", 0.5555, 0.925, 0.9851], ["Nb", 0.7108, 0.9239, 0.982], ["Ta", 0.8067, 0.54, 0.3485], ["O", 0.6682, 0.8275, 0.2368], ["O", 0.1267, 0.937, 0.7757], ["O", 0.5587, 0.7334, 0.4867], ["O", 0.2094, 0.9005, 0.4567], ["O", 0.5078, 0.8622, 0.694], ["O", 0.3857, 0.731, 0.0916], ["O", 0.1438, 0.3187, 0.5194], ["O", 0.7851, 0.312, 0.0386], ["Nb", 0.8406, 0.8786, 0.7015], ["Nb", 0.4231, 0.1175, 0.6852], ["O", 0.9404, 0.8095, 0.6021], ["O", 0.97, 0.0297, 0.9547], ["O", 0.8715, 0.027, 0.6853], ["O", 0.5624, 0.1583, 0.3049], ["O", 0.7195, 0.183, 0.59], ["O", 0.4455, 0.4942, 0.4793], ["Nb", 0.4207, 0.5717, 0.0932], ["O", 0.9644, 0.218, 0.6086], ["O", 0.5667, 0.4501, 0.8372], ["O", 0.368, 0.7107, 0.3744], ["O", 0.7733, 0.1749, 0.3757], ["O", 0.8271, 0.694, 0.3576], ["O", 0.4741, 0.1559, 0.0817], ["O", 0.2294, 0.1538, 0.8796], ["Ta", 0.1284, 0.2203, 0.6358], ["O", 0.6103, 0.3582, 0.1724], ["O", 0.912, 0.8715, 0.2396], ["Nb", 0.7934, 0.7637, 0.2054], ["O", 0.1275, 0.3878, 0.0697], ["Ta", 0.1524, 0.2918, 0.9323], ["O", 0.8147, 0.18, 0.8426], ["O", 0.8089, 0.3926, 0.2485], ["O", 0.4256, 0.2706, 0.8927], ["O", 0.8323, 0.3666, 0.7169], ["O", 0.481, 0.5719, 0.2431], ["Nb", 0.2571, 0.3863, 0.155], ["Nb", 0.8687, 0.1816, 0.991], ["Ta", 0.2843, 0.8559, 0.0845], ["Nb", 0.8358, 0.1962, 0.6842], ["O", 0.1572, 0.7538, 0.6308], ["Nb", 0.0849, 0.4229, 0.4066], ["O", 0.3529, 0.2802, 0.2577], ["O", 0.5203, 0.0616, 0.5754], ["O", 0.4986, 0.2514, 0.6905], ["O", 0.5687, 0.7219, 0.8802], ["O", 0.1408, 0.8425, 0.0086], ["Nb", 0.1886, 0.9236, 0.6186], ["O", 0.4413, 0.9135, 0.4427], ["Nb", 0.512, 0.3879, 0.5898], ["O", 0.9114, 0.1667, 0.1612], ["O", 0.3219, 0.9696, 0.6522]]}, "run_times": ["r²SCAN and HSE06 on the channel's crystal in our DFT code (4 atoms): 11 s on 16 vCPUs (Intel Xeon).", "melt and quench of the insulator on the channel with PET-MAD, 10 runs (282 atoms): 651 to 2,253 s each on 16 vCPUs (AMD EPYC, Intel Xeon).", "r²SCAN relaxation of the stack in our DFT code, 10 runs (372 atoms): 413 to 1,036 s each on 16 vCPUs (AMD EPYC, Intel Xeon).", "melt, quench and vibrations of the glass with PET-MAD, on its energy's gradient, 6 runs (105 atoms): 2,993 to 3,252 s each on 4 vCPUs (AMD EPYC).", "r²SCAN relaxation of the glass in our DFT code, 6 runs (105 atoms): 166 to 667 s each on 16 vCPUs (AMD EPYC, Intel Xeon).", "levels of the glass in our DFT code, once with HSE06 and twice with dielectric-dependent PBE0, 6 runs (105 atoms): 359 to 580 s each on 16 vCPUs (AMD EPYC, Intel Xeon)."]}